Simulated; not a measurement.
{"formula": "La2Bi4O9", "space_group": "P-3c1", "property": "refractive index and optical absorption", "method": {"name": "r²SCAN by independent particles, moved to HSE06's gap, without excitons, local fields, phonons or spin–orbit coupling", "program": "dft", "known_error": "In our tests on 54 crystals with direct gaps over 1.2 eV, it missed the refractive index measured below the gap by 3% on average, while Abbe numbers were about a quarter too high, and absorption near the edge was often only half the measured."}, "notes": ["If p, d or f levels of Bi form a band edge, spin–orbit coupling mixes them, which can brighten a weak or forbidden transition, though not one that parity forbids, and can shrink the spread between polarisations. r²SCAN misplaces the f levels of La, so the transitions from or to them are unreliable.", "The onsets share the error of HSE06's gap. In our tests on 56 compounds of Tl, Pb or Bi, HSE06 without spin–orbit coupling missed the measured gap by 0.5 eV on average, and was usually too wide.", "The remaining notes are on the crystal's structure and ground state.", "With spin–orbit coupling a gap in r²SCAN is usually too narrow, so it needn't be nearer the real one than the gap without."], "caution": "Some of these results are doubtful; see the notes after them.", "structure": {"cell": {"a": 6.259, "c": 14.813}, "sites": [["La", "4c", 0, 0, 0.1339], ["Bi", "4d", "1/3", "2/3", 0.0263], ["Bi", "4d", "1/3", "2/3", 0.3062], ["O", "6f", 0.2822, 0, 0.25], ["O", "12g", 0.0901, 0.3944, 0.9251]], "relaxed_in": "r²SCAN", "starting_structure": "a calculated one from the Alexandria database"}, "values": {"refractive_index_at_long_wavelengths": 2.31, "electronic_permittivity": 5.36, "refractive_index_at_589_nm": 2.41, "refractive_index_at_589_nm_by_polarisation": {"across c": 2.43, "along c": 2.38}, "birefringence_at_long_wavelengths": 0.042, "birefringence_at_589_nm": 0.052, "abbe_number": 19, "onset_of_direct_absorption_at_1_per_μm_eV": 3.8, "onset_above_band_gap_eV": 0.76, "onset_of_direct_absorption_at_10_per_μm_eV": 4.19, "direct_absorption_at_589_nm_per_μm": 0, "efficiency_of_an_ideal_solar_cell_0.5_μm_thick_by_direct_absorption_percent": 0.4}, "ground_state": {"method": "r²SCAN", "program": "dft", "energy_above_hull_meV_per_atom": 111, "magnetic_order": "none"}, "notes_on_the_results": {"notes": ["Every transition is moved up by 0.61 eV, which makes the least direct gap 3.36 eV, as in HSE06. The band gap in HSE06 is 3.05 eV, and without phonons nothing is absorbed between the two.", "The transition across r²SCAN's least direct gap, at Γ, is forbidden or nearly so: its Kane energy 2|p|²/m is under 0.01 eV. The first transition at that point whose mean Kane energy is 1 eV or more lies 1.30 eV higher.", "Direct absorption that is under 1 per μm, but can still matter in a thick piece, begins at the least direct gap of 3.36 eV.", "Some polarisation reaches 1 per μm at 3.69 eV, and at 3.81 eV all of them do, a spread of 0.12 eV. By axis, it is first reached at 3.81 eV across c and 3.69 eV along c.", "Up to 10 eV, the mean ε₂, smoothed by 0.1 eV, has peaks of 8.9 at 5.9 eV and 9.1 at 7.0 eV.", "Sunlight (AM1.5G) offers 1.6 mA/cm² above the band gap of 3.05 eV, of which a film 500 nm thick on a mirror, with no reflection at its front, absorbs 0.1 by direct transitions. With only the radiative loss of a perfect absorber with that gap, a film's efficiency would be 0.4%. With so indirect a gap a real film also absorbs with a phonon's help, as silicon does, and could be far more efficient.", "Spin–orbit coupling, which is left out, narrows the least direct gap by 0.51 eV, and may move the onsets by as much. A solar cell's efficiency could be far from this one.", "The remaining notes are on the crystal's structure and ground state.", "Another structure of this formula, one from the Materials Project in space group C2, lies 53 meV per atom below the crystal.", "The ground state's band edges weren't searched for again with spin–orbit coupling, so its gap with that may be too wide.", "Without spin–orbit coupling, a wide gap in r²SCAN of an oxide of Bi is typically within about 10% of the measured edge of absorption."]}, "run_times": {"this_property": ["HSE06 single point with band energies (30 atoms, 36 k-points, bands at 3 k-points): 2.2 min on 16 vCPUs (Intel Xeon).", "r²SCAN single point with independent-particle optics (30 atoms, 50 k-points, 286 bands, k·p interpolation between the k-points): 2.5 min on 4 vCPUs (AMD EPYC).", "r²SCAN single point with independent-particle optics (30 atoms, 50 k-points, 1 k-point for the optics, 99 empty bands): 46 s on 4 vCPUs (AMD EPYC).", "Together these used 48 vCPU-minutes."]}}